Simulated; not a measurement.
{"material": "amorphous Al₂O₃ on Ge₇Sn", "family": "amorphous insulators on silicon, germanium and other cubic channels", "design": {"channel": "Ge7Sn", "host": "Al", "guest": null, "share": 0.5, "nitrogen": 0}, "what": "one periodic stack of amorphous Al₂O₃ and Ge₇Sn(001), with two interfaces", "formula": "Al64Sn12Ge76O112", "method": "A stack is periodic, with two abrupt interfaces on Ge₇Sn(001), and has no native oxide, interlayer, hydrogen or fixed charge. The insulator has just enough extra anions to take the electrons of the faces' cut bonds. The channel is an unstrained, ordered cell of eight atoms, and not a random alloy. The insulator was melted and quenched between the faces by the learned potential PET-MAD, with every mass set to 25 u, under restraints that keep the channel whole, its back bonds free of anions, the anions apart and the film unpolarised. Then r²SCAN relaxed it for up to about eight steps at one k-point, with the channel's inner planes held, and lined up the two sides by the potentials at their atoms. The insulator's edges are medians over 6 cells of the glass alone, which PET-MAD quenched and r²SCAN relaxed. They are from PBE0 with 1/ε∞ of exact exchange, in one snapshot of PET-MAD's zero-point and 300 K vibrations. The channel's edges are HSE06's at r²SCAN's lattice, with the valence edge raised as spin–orbit coupling raises r²SCAN's. The code is our DFT code, but for the channel's lattice and spin–orbit shift and the glass's ε∞, which are VASP's.", "check_against_measurements": {"summary": "This method failed its check, against internal photoemission from one group on 12 channels and photoemission from seven groups on silicon. Between channels, a change in the insulator's conduction edge over the channel's valence edge was 0.68 eV off (root mean square), where 0.5 was allowed and predicting no change gives 0.70. A change of insulator was 0.69 eV off for electrons, against 0.64, and 0.87 for holes, against 0.92. Without silica, both were about twice as far off as predicting no change. Against internal photoemission, the conduction edges of insulators other than silica lay 0.5 eV too low on silicon, on average, and 0.5 eV too high on germanium. Barriers for holes were 0.7 eV too high on average, and Al₂O₃'s and HfO₂'s on silicon 0.9 to 2.3 eV too high. Nine of the alloy channels weren't compared, SiGe among them. The channel's gap, which the barrier for electrons subtracts, is unchecked, as are the density, the permittivity and the bonds.", "properties": {}}, "caveats": ["The potential feels no long-range field, and it sets where the ions near the interface end up, and so the interface's dipole. Melting eight pairs again in r²SCAN moved their mean barriers by up to 0.7 eV, and the standard errors leave that out.", "A stack has a gap if r²SCAN gives it over 0.3 eV at its one k-point. The others are averaged in, and the mean is unsound if they are the majority.", "By our own rule, a cell is partly crystallised if its cations' strongest Bragg peak is over half a perfect crystal's. Glassy ones have 0.15 to 0.4 of it, and some lie between.", "The hybrid's gaps of these glasses can miss those of real films by about 2 eV either way. Silica's is 9.9 eV against a measured 8.9 (Afanas'ev and Stesmans, 2000)."], "caution": "Some of these results are doubtful; see the notes after them.", "against_photoemission": "In this design's mean, the insulator's conduction edge over the channel's valence edge is 0.32 eV above one group's measured value, and the barrier for holes is 0.88 eV above what follows from that group's gap of the insulator.", "this_stack": {"electron_barrier_ev": 3.133, "hole_barrier_ev": 4.098, "r2scan_gap_at_one_k_point_ev": 0.416}, "mean_of_all_stacks": {"electron_barrier_ev": 3.149, "hole_barrier_ev": 4.082, "percent_with_a_gap": 90.0}, "partly_crystallised": false, "strongest_bragg_peak_of_the_cations": 0.144, "mean_atom_of_the_channel_faces": {"bonds_to_insulator_anions": 2.125, "bonds_to_insulator_cations": 0.25, "bonds_along_the_face": 0.0, "share_with_under_four_bonds": 0.062}, "largest_force_left_ev_angstrom": 0.098, "quench_ps": 14.1, "structure_from_learned_potential": {"lattice_angstrom": [[11.592, 0.0, 0.0], [0.0, 11.592, 0.0], [0.0, 0.0, 33.005]], "sites_fractional": [["Ge", 0.0356, 0.0134, 0.4433], ["Ge", 0.2197, 0.252, 0.4486], ["Ge", 0.0248, 0.5225, 0.4338], ["Ge", 0.2435, 0.7576, 0.4398], ["Ge", 0.5118, 0.9997, 0.44], ["Ge", 0.7067, 0.2177, 0.4477], ["Ge", 0.4966, 0.4451, 0.4574], ["Ge", 0.7416, 0.7838, 0.4369], ["Ge", 0.1321, 0.3764, 0.3947], ["Sn", 0.3731, 0.1408, 0.4022], ["Ge", 0.1314, 0.8845, 0.3934], ["Sn", 0.406, 0.6185, 0.407], ["Ge", 0.6291, 0.3742, 0.3969], ["Sn", 0.8735, 0.122, 0.4027], ["Ge", 0.6253, 0.8922, 0.3901], ["Sn", 0.8697, 0.6414, 0.3956], ["Ge", 0.9998, 0.2536, 0.3536], ["Ge", 0.2558, 0.0068, 0.3521], ["Ge", 0.0088, 0.7584, 0.3506], ["Ge", 0.2593, 0.5067, 0.3544], ["Ge", 0.5044, 0.2568, 0.3521], ["Ge", 0.7548, 0.0058, 0.3498], ["Ge", 0.5033, 0.7543, 0.3527], ["Ge", 0.7481, 0.4989, 0.3519], ["Ge", 0.125, 0.125, 0.3088], ["Ge", 0.375, 0.375, 0.3088], ["Ge", 0.125, 0.625, 0.3088], ["Ge", 0.375, 0.875, 0.3088], ["Ge", 0.625, 0.125, 0.3088], ["Ge", 0.875, 0.375, 0.3088], ["Ge", 0.625, 0.625, 0.3088], ["Ge", 0.875, 0.875, 0.3088], ["Ge", 0.0041, 0.9959, 0.2663], ["Ge", 0.2459, 0.2541, 0.2663], ["Ge", 0.0041, 0.4959, 0.2663], ["Ge", 0.2459, 0.7541, 0.2663], ["Ge", 0.5041, 0.9959, 0.2663], ["Ge", 0.7459, 0.2541, 0.2663], ["Ge", 0.5041, 0.4959, 0.2663], ["Ge", 0.7459, 0.7541, 0.2663], ["Ge", 0.125, 0.375, 0.221], ["Sn", 0.375, 0.125, 0.221], ["Ge", 0.125, 0.875, 0.221], ["Sn", 0.375, 0.625, 0.221], ["Ge", 0.625, 0.375, 0.221], ["Sn", 0.875, 0.125, 0.221], ["Ge", 0.625, 0.875, 0.221], ["Sn", 0.875, 0.625, 0.221], ["Ge", 0.0041, 0.2541, 0.1756], ["Ge", 0.2459, 0.9959, 0.1756], ["Ge", 0.0041, 0.7541, 0.1756], ["Ge", 0.2459, 0.4959, 0.1756], ["Ge", 0.5041, 0.2541, 0.1756], ["Ge", 0.7459, 0.9959, 0.1756], ["Ge", 0.5041, 0.7541, 0.1756], ["Ge", 0.7459, 0.4959, 0.1756], ["Ge", 0.125, 0.125, 0.1332], ["Ge", 0.375, 0.375, 0.1332], ["Ge", 0.125, 0.625, 0.1332], ["Ge", 0.375, 0.875, 0.1332], ["Ge", 0.625, 0.125, 0.1332], ["Ge", 0.875, 0.375, 0.1332], ["Ge", 0.625, 0.625, 0.1332], ["Ge", 0.875, 0.875, 0.1332], ["Ge", 0.9961, 0.0059, 0.092], ["Ge", 0.2584, 0.241, 0.0924], ["Ge", 0.0092, 0.495, 0.0913], ["Ge", 0.2507, 0.7487, 0.0908], ["Ge", 0.5124, 0.9876, 0.0879], ["Ge", 0.7482, 0.2524, 0.0877], ["Ge", 0.5028, 0.5027, 0.0886], ["Ge", 0.7563, 0.743, 0.0887], ["Ge", 0.1544, 0.3818, 0.054], ["Sn", 0.3878, 0.1236, 0.0412], ["Ge", 0.1139, 0.8702, 0.0534], ["Sn", 0.3962, 0.6518, 0.0394], ["Ge", 0.6226, 0.3777, 0.0434], ["Sn", 0.8879, 0.1365, 0.0395], ["Ge", 0.6267, 0.8523, 0.0419], ["Sn", 0.8832, 0.6073, 0.0382], ["Ge", 0.0177, 0.3031, 0.0065], ["Ge", 0.2402, 0.9795, 0.011], ["Ge", 0.0082, 0.7647, 0.0001], ["Ge", 0.2861, 0.4793, 0.0058], ["Ge", 0.4886, 0.2794, 0.9945], ["Ge", 0.7798, 0.9631, 0.0037], ["Ge", 0.5301, 0.7418, 0.9742], ["Ge", 0.7126, 0.5197, 0.9954], ["Al", 0.8036, 0.3178, 0.8647], ["O", 0.7942, 0.1396, 0.5874], ["O", 0.3864, 0.4631, 0.5679], ["Al", 0.2842, 0.4128, 0.5224], ["O", 0.1455, 0.0169, 0.7193], ["O", 0.6111, 0.8699, 0.8662], ["O", 0.7649, 0.2009, 0.7508], ["O", 0.9223, 0.6782, 0.7059], ["O", 0.4499, 0.6991, 0.8532], ["O", 0.9107, 0.7223, 0.8485], ["O", 0.0443, 0.7212, 0.5275], ["O", 0.2447, 0.5641, 0.5228], ["Al", 0.0874, 0.975, 0.7718], ["O", 0.3896, 0.1775, 0.5154], ["O", 0.4911, 0.5516, 0.7792], ["O", 0.2394, 0.4699, 0.7443], ["O", 0.1841, 0.307, 0.498], ["O", 0.3767, 0.3765, 0.981], ["Al", 0.8547, 0.8466, 0.7088], ["O", 0.3152, 0.3377, 0.654], ["Al", 0.2437, 0.1843, 0.772], ["Al", 0.3223, 0.3557, 0.5995], ["O", 0.4209, 0.2143, 0.8698], ["O", 0.2828, 0.6961, 0.5951], ["O", 0.1213, 0.899, 0.5712], ["O", 0.1672, 0.1406, 0.6456], ["Al", 0.1792, 0.9368, 0.9137], ["O", 0.2665, 0.8538, 0.8784], ["O", 0.5793, 0.1709, 0.8156], ["Al", 0.9034, 0.4426, 0.524], ["Al", 0.5839, 0.004, 0.8397], ["Al", 0.3509, 0.6159, 0.5597], ["O", 0.6455, 0.6715, 0.4513], ["O", 0.5939, 0.5996, 0.9746], ["Al", 0.0146, 0.7308, 0.6628], ["Al", 0.984, 0.6184, 0.8176], ["O", 0.6544, 0.3319, 0.8844], ["O", 0.7794, 0.3909, 0.5611], ["Al", 0.1187, 0.6027, 0.9351], ["Al", 0.6919, 0.4787, 0.9], ["O", 0.484, 0.659, 0.7019], ["Al", 0.5073, 0.687, 0.8044], ["Al", 0.909, 0.1853, 0.6345], ["O", 0.4331, 0.9901, 0.826], ["Al", 0.7453, 0.6584, 0.7652], ["Al", 0.6377, 0.8216, 0.6425], ["Al", 0.5343, 0.1894, 0.5097], ["O", 0.2265, 0.9304, 0.796], ["O", 0.2149, 0.248, 0.7208], ["O", 0.6602, 0.672, 0.8092], ["O", 0.7982, 0.4735, 0.8592], ["O", 0.2201, 0.613, 0.8921], ["O", 0.0887, 0.6577, 0.779], ["Al", 0.1156, 0.6091, 0.5033], ["Al", 0.6692, 0.3789, 0.5168], ["O", 0.5903, 0.723, 0.6083], ["O", 0.704, 0.692, 0.5345], ["Al", 0.5643, 0.7432, 0.891], ["O", 0.9348, 0.8595, 0.6602], ["O", 0.7812, 0.4845, 0.4934], ["Al", 0.9576, 0.6935, 0.5709], ["O", 0.2386, 0.8148, 0.4941], ["O", 0.4728, 0.8037, 0.7726], ["O", 0.9664, 0.1738, 0.6898], ["O", 0.1338, 0.1253, 0.4549], ["O", 0.9963, 0.5347, 0.9186], ["O", 0.1991, 0.3603, 0.568], ["O", 0.9327, 0.5432, 0.5661], ["O", 0.2244, 0.3509, 0.8831], ["O", 0.7019, 0.0006, 0.8022], ["O", 0.2924, 0.5164, 0.8179], ["Al", 0.3789, 0.4453, 0.778], ["Al", 0.0074, 0.2092, 0.9166], ["O", 0.8707, 0.8246, 0.5714], ["O", 0.0556, 0.3085, 0.9542], ["O", 0.7794, 0.2595, 0.4934], ["Al", 0.1116, 0.1522, 0.6969], ["O", 0.8398, 0.2047, 0.83], ["O", 0.8282, 0.926, 0.8896], ["O", 0.8543, 0.5897, 0.7929], ["O", 0.6062, 0.097, 0.4712], ["O", 0.9205, 0.4229, 0.9981], ["O", 0.9919, 0.0846, 0.9438], ["O", 0.3481, 0.9627, 0.5521], ["Al", 0.6902, 0.0958, 0.6248], ["O", 0.3551, 0.3001, 0.7887], ["O", 0.8234, 0.5396, 0.6422], ["Al", 0.1839, 0.7967, 0.6059], ["O", 0.1968, 0.916, 0.6392], ["Al", 0.4252, 0.1743, 0.8132], ["O", 0.4416, 0.417, 0.7233], ["O", 0.7994, 0.9891, 0.718], ["Al", 0.2594, 0.2092, 0.8739], ["Al", 0.9254, 0.4234, 0.9423], ["O", 0.8027, 0.8511, 0.4795], ["O", 0.9405, 0.3232, 0.6189], ["O", 0.9054, 0.8728, 0.9801], ["O", 0.0953, 0.7361, 0.9586], ["O", 0.0779, 0.5019, 0.8289], ["O", 0.7585, 0.0093, 0.9532], ["Al", 0.1721, 0.5318, 0.7857], ["Al", 0.3784, 0.9432, 0.7714], ["O", 0.556, 0.1076, 0.6453], ["O", 0.5173, 0.8727, 0.6695], ["O", 0.6261, 0.2487, 0.5459], ["Al", 0.9919, 0.1347, 0.8253], ["Al", 0.3314, 0.7192, 0.8871], ["O", 0.0366, 0.8962, 0.9011], ["O", 0.6938, 0.5677, 0.7247], ["Al", 0.5791, 0.7604, 0.5593], ["Al", 0.8006, 0.2373, 0.5487], ["Al", 0.7613, 0.8379, 0.5301], ["Al", 0.7818, 0.6188, 0.6826], ["Al", 0.3171, 0.1776, 0.6469], ["Al", 0.7709, 0.6224, 0.8434], ["O", 0.9595, 0.2939, 0.5359], ["O", 0.775, 0.1681, 0.6609], ["O", 0.3597, 0.4067, 0.475], ["Al", 0.8668, 0.4458, 0.605], ["O", 0.5551, 0.9791, 0.7331], ["Al", 0.0532, 0.7333, 0.7359], ["Al", 0.6817, 0.599, 0.4949], ["Al", 0.2504, 0.9508, 0.6881], ["O", 0.3578, 0.0623, 0.6773], ["O", 0.4483, 0.8983, 0.4715], ["O", 0.082, 0.1373, 0.7799], ["O", 0.9876, 0.9769, 0.8209], ["O", 0.1901, 0.5192, 0.9695], ["Al", 0.1061, 0.259, 0.5434], ["O", 0.1306, 0.6428, 0.4508], ["O", 0.9723, 0.0466, 0.6151], ["Al", 0.4668, 0.7994, 0.7152], ["Al", 0.8769, 0.9234, 0.6155], ["O", 0.1361, 0.7321, 0.6929], ["Al", 0.2833, 0.9861, 0.8445], ["O", 0.4396, 0.72, 0.9269], ["O", 0.0509, 0.7086, 0.6128], ["O", 0.2405, 0.0616, 0.8921], ["O", 0.2643, 0.1414, 0.8252], ["O", 0.2364, 0.9339, 0.9623], ["O", 0.5707, 0.3075, 0.4757], ["Al", 0.5532, 0.2137, 0.8967], ["Al", 0.3203, 0.1084, 0.5547], ["O", 0.3695, 0.0967, 0.763], ["Al", 0.6839, 0.9451, 0.9099], ["O", 0.993, 0.8654, 0.7475], ["Al", 0.2053, 0.4817, 0.8623], ["Al", 0.381, 0.8599, 0.5167], ["O", 0.3599, 0.2027, 0.5966], ["O", 0.4428, 0.7253, 0.5361], ["Al", 0.5053, 0.0207, 0.6835], ["Al", 0.1227, 0.03, 0.6057], ["O", 0.7569, 0.8026, 0.7511], ["Al", 0.5334, 0.5413, 0.7262], ["O", 0.5428, 0.2298, 0.9494], ["O", 0.6308, 0.8969, 0.5449], ["O", 0.887, 0.3042, 0.9082], ["O", 0.6179, 0.0743, 0.8879], ["Al", 0.9413, 0.8746, 0.8587], ["Al", 0.6902, 0.9424, 0.7533], ["Al", 0.107, 0.8631, 0.5203], ["O", 0.0164, 0.4979, 0.4898], ["O", 0.0599, 0.1883, 0.8677], ["O", 0.5667, 0.501, 0.5045], ["O", 0.1632, 0.1245, 0.5618], ["O", 0.7282, 0.9448, 0.6261], ["Al", 0.7206, 0.1563, 0.797], ["O", 0.7404, 0.7621, 0.6755], ["O", 0.664, 0.6236, 0.8859], ["Al", 0.826, 0.1386, 0.7096], ["O", 0.0241, 0.9499, 0.4908], ["Al", 0.3012, 0.3733, 0.707], ["Al", 0.9178, 0.9609, 0.933], ["O", 0.6259, 0.8168, 0.9384], ["O", 0.3358, 0.8756, 0.7222], ["O", 0.7653, 0.4703, 0.9464]]}, "structure_after_r2scan": {"lattice_angstrom": [[11.592, 0.0, 0.0], [0.0, 11.592, 0.0], [0.0, 0.0, 33.005]], "sites_fractional": [["Ge", 0.0334, 0.0119, 0.4405], ["Ge", 0.2166, 0.2505, 0.4475], ["Ge", 0.0163, 0.5179, 0.4328], ["Ge", 0.2294, 0.7521, 0.4382], ["Ge", 0.5042, 0.9947, 0.4387], ["Ge", 0.699, 0.2155, 0.4454], ["Ge", 0.4806, 0.443, 0.4559], ["Ge", 0.7345, 0.776, 0.4367], ["Ge", 0.1281, 0.3753, 0.3949], ["Sn", 0.3676, 0.1375, 0.4019], ["Ge", 0.1244, 0.8805, 0.3918], ["Sn", 0.3976, 0.6208, 0.409], ["Ge", 0.617, 0.3712, 0.3974], ["Sn", 0.8691, 0.1211, 0.4032], ["Ge", 0.623, 0.8893, 0.3902], ["Sn", 0.8635, 0.6376, 0.3951], ["Ge", 0.9975, 0.2524, 0.3533], ["Ge", 0.252, 0.0027, 0.3513], ["Ge", 0.0041, 0.7538, 0.3497], ["Ge", 0.2573, 0.5057, 0.3544], ["Ge", 0.5009, 0.2521, 0.3513], ["Ge", 0.7531, 0.0033, 0.3495], ["Ge", 0.5014, 0.7508, 0.3527], ["Ge", 0.7425, 0.4931, 0.3516], ["Ge", 0.125, 0.125, 0.3088], ["Ge", 0.375, 0.375, 0.3088], ["Ge", 0.125, 0.625, 0.3088], ["Ge", 0.375, 0.875, 0.3088], ["Ge", 0.625, 0.125, 0.3088], ["Ge", 0.875, 0.375, 0.3088], ["Ge", 0.625, 0.625, 0.3088], ["Ge", 0.875, 0.875, 0.3088], ["Ge", 0.0041, 0.9959, 0.2663], ["Ge", 0.2459, 0.2541, 0.2663], ["Ge", 0.0041, 0.4959, 0.2663], ["Ge", 0.2459, 0.7541, 0.2663], ["Ge", 0.5041, 0.9959, 0.2663], ["Ge", 0.7459, 0.2541, 0.2663], ["Ge", 0.5041, 0.4959, 0.2663], ["Ge", 0.7459, 0.7541, 0.2663], ["Ge", 0.125, 0.375, 0.221], ["Sn", 0.375, 0.125, 0.221], ["Ge", 0.125, 0.875, 0.221], ["Sn", 0.375, 0.625, 0.221], ["Ge", 0.625, 0.375, 0.221], ["Sn", 0.875, 0.125, 0.221], ["Ge", 0.625, 0.875, 0.221], ["Sn", 0.875, 0.625, 0.221], ["Ge", 0.0041, 0.2541, 0.1756], ["Ge", 0.2459, 0.9959, 0.1756], ["Ge", 0.0041, 0.7541, 0.1756], ["Ge", 0.2459, 0.4959, 0.1756], ["Ge", 0.5041, 0.2541, 0.1756], ["Ge", 0.7459, 0.9959, 0.1756], ["Ge", 0.5041, 0.7541, 0.1756], ["Ge", 0.7459, 0.4959, 0.1756], ["Ge", 0.125, 0.125, 0.1332], ["Ge", 0.375, 0.375, 0.1332], ["Ge", 0.125, 0.625, 0.1332], ["Ge", 0.375, 0.875, 0.1332], ["Ge", 0.625, 0.125, 0.1332], ["Ge", 0.875, 0.375, 0.1332], ["Ge", 0.625, 0.625, 0.1332], ["Ge", 0.875, 0.875, 0.1332], ["Ge", 0.9947, 0.0055, 0.0921], ["Ge", 0.2561, 0.2408, 0.0928], ["Ge", 0.0046, 0.4962, 0.0907], ["Ge", 0.2492, 0.7516, 0.0907], ["Ge", 0.5124, 0.986, 0.0884], ["Ge", 0.7456, 0.2526, 0.0877], ["Ge", 0.5014, 0.5038, 0.0881], ["Ge", 0.752, 0.7465, 0.0892], ["Ge", 0.1416, 0.3729, 0.0541], ["Sn", 0.3816, 0.118, 0.0412], ["Ge", 0.1065, 0.8662, 0.0531], ["Sn", 0.3791, 0.6402, 0.0381], ["Ge", 0.6154, 0.3734, 0.0433], ["Sn", 0.8799, 0.1298, 0.039], ["Ge", 0.6203, 0.8492, 0.0416], ["Sn", 0.872, 0.6101, 0.039], ["Ge", 0.0064, 0.2943, 0.0058], ["Ge", 0.228, 0.9775, 0.0098], ["Ge", 0.9983, 0.7613, 0.0002], ["Ge", 0.2676, 0.47, 0.0063], ["Ge", 0.4759, 0.2758, 0.9952], ["Ge", 0.7692, 0.9588, 0.0046], ["Ge", 0.5116, 0.7295, 0.9756], ["Ge", 0.7049, 0.5143, 0.9963], ["Al", 0.782, 0.3099, 0.8655], ["O", 0.7698, 0.1357, 0.5878], ["O", 0.3703, 0.4533, 0.5678], ["Al", 0.2683, 0.4044, 0.5218], ["O", 0.1206, 0.0064, 0.7197], ["O", 0.5888, 0.8621, 0.8673], ["O", 0.7474, 0.1919, 0.7516], ["O", 0.9179, 0.6743, 0.7023], ["O", 0.4322, 0.6887, 0.8525], ["O", 0.8923, 0.7134, 0.8479], ["O", 0.0314, 0.7154, 0.5273], ["O", 0.2304, 0.5559, 0.5221], ["Al", 0.0578, 0.9692, 0.7729], ["O", 0.3762, 0.1662, 0.5135], ["O", 0.4727, 0.542, 0.7774], ["O", 0.2212, 0.4614, 0.7423], ["O", 0.1683, 0.299, 0.497], ["O", 0.3658, 0.3748, 0.9818], ["Al", 0.8319, 0.8431, 0.7083], ["O", 0.299, 0.3211, 0.6538], ["Al", 0.2183, 0.1719, 0.7714], ["Al", 0.3068, 0.3425, 0.5992], ["O", 0.3999, 0.2032, 0.8694], ["O", 0.2663, 0.6889, 0.5935], ["O", 0.1039, 0.895, 0.5684], ["O", 0.1462, 0.132, 0.6438], ["Al", 0.162, 0.924, 0.9125], ["O", 0.2492, 0.8396, 0.8781], ["O", 0.5563, 0.161, 0.8152], ["Al", 0.8882, 0.4362, 0.5228], ["Al", 0.5613, 0.9951, 0.8404], ["Al", 0.3366, 0.6067, 0.5589], ["O", 0.6327, 0.669, 0.4511], ["O", 0.5838, 0.5917, 0.9761], ["Al", 0.0061, 0.7478, 0.6624], ["Al", 0.965, 0.6105, 0.8162], ["O", 0.6333, 0.3256, 0.8849], ["O", 0.7624, 0.3863, 0.5597], ["Al", 0.1021, 0.5928, 0.935], ["Al", 0.6735, 0.4722, 0.9008], ["O", 0.4523, 0.6345, 0.6985], ["Al", 0.4905, 0.6754, 0.8039], ["Al", 0.8851, 0.1779, 0.6336], ["O", 0.4136, 0.9728, 0.8228], ["Al", 0.7235, 0.6494, 0.7651], ["Al", 0.622, 0.8146, 0.6429], ["Al", 0.5202, 0.1848, 0.5069], ["O", 0.1835, 0.9179, 0.7982], ["O", 0.1912, 0.2364, 0.7204], ["O", 0.642, 0.6604, 0.8097], ["O", 0.7791, 0.4654, 0.8595], ["O", 0.2031, 0.5996, 0.8918], ["O", 0.0685, 0.6487, 0.7767], ["Al", 0.1019, 0.6034, 0.5027], ["Al", 0.6524, 0.3742, 0.5147], ["O", 0.5655, 0.7225, 0.6085], ["O", 0.6871, 0.6828, 0.5356], ["Al", 0.5443, 0.7341, 0.8918], ["O", 0.9142, 0.8655, 0.6605], ["O", 0.7666, 0.4808, 0.4922], ["Al", 0.9448, 0.6873, 0.571], ["O", 0.2251, 0.8079, 0.4922], ["O", 0.4714, 0.789, 0.7688], ["O", 0.9446, 0.1604, 0.6887], ["O", 0.1441, 0.113, 0.4505], ["O", 0.9792, 0.5255, 0.9189], ["O", 0.1841, 0.3505, 0.5674], ["O", 0.9183, 0.537, 0.5657], ["O", 0.2054, 0.3397, 0.8806], ["O", 0.6787, 0.9903, 0.8025], ["O", 0.2731, 0.5093, 0.8162], ["Al", 0.3592, 0.4363, 0.7765], ["Al", 0.988, 0.2005, 0.9163], ["O", 0.8548, 0.8168, 0.5719], ["O", 0.0423, 0.2982, 0.9533], ["O", 0.7644, 0.2568, 0.4925], ["Al", 0.0911, 0.1392, 0.6951], ["O", 0.8159, 0.1965, 0.8309], ["O", 0.8064, 0.913, 0.8906], ["O", 0.8352, 0.5819, 0.7919], ["O", 0.5984, 0.0947, 0.469], ["O", 0.9034, 0.4065, 0.9976], ["O", 0.9691, 0.0776, 0.944], ["O", 0.3321, 0.952, 0.5508], ["Al", 0.6658, 0.0891, 0.6253], ["O", 0.3312, 0.2931, 0.7884], ["O", 0.8001, 0.5278, 0.6413], ["Al", 0.17, 0.794, 0.6019], ["O", 0.1726, 0.9075, 0.6375], ["Al", 0.4022, 0.1701, 0.8124], ["O", 0.4239, 0.4005, 0.7232], ["O", 0.7682, 0.9815, 0.7171], ["Al", 0.2366, 0.1961, 0.8726], ["Al", 0.9088, 0.4137, 0.9425], ["O", 0.7956, 0.8362, 0.4807], ["O", 0.9188, 0.3157, 0.6189], ["O", 0.8934, 0.8682, 0.9809], ["O", 0.0819, 0.7289, 0.9579], ["O", 0.0595, 0.4945, 0.8273], ["O", 0.7405, 0.9994, 0.954], ["Al", 0.1533, 0.5236, 0.7839], ["Al", 0.3929, 0.9454, 0.7661], ["O", 0.5314, 0.0941, 0.6465], ["O", 0.5094, 0.8592, 0.6751], ["O", 0.6099, 0.2434, 0.5441], ["Al", 0.9667, 0.1274, 0.8257], ["Al", 0.3144, 0.7058, 0.887], ["O", 0.0167, 0.8895, 0.9005], ["O", 0.6751, 0.5621, 0.7232], ["Al", 0.5617, 0.7541, 0.5588], ["Al", 0.7786, 0.2321, 0.5483], ["Al", 0.7464, 0.8275, 0.5302], ["Al", 0.7706, 0.6107, 0.6815], ["Al", 0.2985, 0.1589, 0.646], ["Al", 0.7532, 0.6134, 0.8437], ["O", 0.9438, 0.2889, 0.5353], ["O", 0.7514, 0.1618, 0.661], ["O", 0.3432, 0.3983, 0.4738], ["Al", 0.8482, 0.4387, 0.6037], ["O", 0.5284, 0.9858, 0.7368], ["Al", 0.0321, 0.7352, 0.7365], ["Al", 0.6665, 0.5943, 0.4944], ["Al", 0.2151, 0.9186, 0.6903], ["O", 0.33, 0.0399, 0.6764], ["O", 0.4391, 0.8938, 0.4704], ["O", 0.0563, 0.1308, 0.7805], ["O", 0.9537, 0.9724, 0.821], ["O", 0.1708, 0.5095, 0.9702], ["Al", 0.09, 0.2518, 0.5423], ["O", 0.1181, 0.6381, 0.4504], ["O", 0.9511, 0.0421, 0.6122], ["Al", 0.4414, 0.7729, 0.7138], ["Al", 0.8559, 0.9202, 0.6143], ["O", 0.1236, 0.7669, 0.6957], ["Al", 0.2593, 0.9709, 0.841], ["O", 0.4215, 0.7047, 0.9273], ["O", 0.0371, 0.7078, 0.6134], ["O", 0.2204, 0.0478, 0.8897], ["O", 0.2451, 0.1302, 0.8239], ["O", 0.2215, 0.9306, 0.9613], ["O", 0.5526, 0.3056, 0.4748], ["Al", 0.5318, 0.2064, 0.8968], ["Al", 0.3045, 0.0981, 0.5525], ["O", 0.3472, 0.0911, 0.7621], ["Al", 0.6627, 0.9363, 0.911], ["O", 0.9608, 0.8613, 0.7481], ["Al", 0.1864, 0.4716, 0.8607], ["Al", 0.3678, 0.8525, 0.5145], ["O", 0.3418, 0.1889, 0.5956], ["O", 0.4271, 0.7174, 0.5347], ["Al", 0.4781, 0.0078, 0.6846], ["Al", 0.1022, 0.0248, 0.6038], ["O", 0.7333, 0.7929, 0.7498], ["Al", 0.5149, 0.5255, 0.7244], ["O", 0.5231, 0.2233, 0.9494], ["O", 0.6161, 0.8885, 0.5437], ["O", 0.8677, 0.2957, 0.9085], ["O", 0.5967, 0.0663, 0.8884], ["Al", 0.9192, 0.8668, 0.8587], ["Al", 0.6641, 0.9317, 0.7536], ["Al", 0.0926, 0.8577, 0.5177], ["O", 0.0026, 0.4924, 0.4888], ["O", 0.0395, 0.179, 0.8675], ["O", 0.5508, 0.4976, 0.5035], ["O", 0.1468, 0.1166, 0.5598], ["O", 0.7075, 0.9387, 0.6258], ["Al", 0.6985, 0.1464, 0.7972], ["O", 0.7287, 0.7531, 0.6739], ["O", 0.6469, 0.6171, 0.8865], ["Al", 0.8036, 0.1301, 0.7094], ["O", 0.0146, 0.9467, 0.4876], ["Al", 0.2831, 0.3573, 0.7067], ["Al", 0.898, 0.9526, 0.9329], ["O", 0.602, 0.8101, 0.9397], ["O", 0.3227, 0.8646, 0.7234], ["O", 0.7506, 0.4635, 0.9465]]}, "definitions": "The barrier for holes is the channel's valence edge less the insulator's, and that for electrons is the insulator's conduction edge less the channel's. By our own rule, the glass's valence edge passes over one filled level for every 20 anions, which in oxides usually puts it 0.2 to 0.7 eV under the highest, and with nitrogen can put it further. Its conduction edge passes over up to as many empty levels that are spread over fewer than ten atoms.", "notes_on_the_results": {"caveats": ["The channel has next to no gap in this calculation, and any that the real one has would lower the barrier for electrons."]}, "run_times": ["r²SCAN and HSE06 on the channel's crystal in our DFT code (8 atoms): 55 s on 16 vCPUs (Intel Xeon).", "melt, quench and vibrations of the glass with PET-MAD, 6 runs (125 atoms): 1,840 to 2,189 s each on 4 vCPUs (Intel Xeon).", "r²SCAN relaxation of the glass in our DFT code, 6 runs (125 atoms): 111 to 282 s each on 16 vCPUs (AMD EPYC, Intel Xeon).", "levels of the glass in our DFT code, once with HSE06 and twice with dielectric-dependent PBE0, 6 runs (125 atoms): 141 to 354 s each on 16 vCPUs (AMD EPYC, Intel Xeon).", "melt and quench of the insulator on the channel with PET-MAD, 10 runs (264 atoms): 916 to 7,910 s each on 16 vCPUs (AMD EPYC, Intel Xeon).", "r²SCAN relaxation of the stack in our DFT code, 10 runs (264 atoms): 167 to 1,078 s each on 16 vCPUs (AMD EPYC, Intel Xeon)."]}